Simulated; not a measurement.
{"formula": "Fe2P3Se", "space_group": "Pm", "property": "magnetic ground state among collinear orders", "method": {"name": "r²SCAN", "program": "dft", "known_error": "On metals of V to Ni other than oxides and halides in our tests, it told rightly whether a magnet has a net moment or is an antiferromagnet in 82 of 96, made strong magnets' net moments 14% too large on average, and gave moments to 13 of 22 that have no magnetic order. Its competing phases and elements may have used any of our builds. Put on one zero, their energies agreed within 0.13 meV per atom in nine of ten, but about one magnetic run in fifty ended in another state."}, "notes": ["The moments are spins alone, and a site's is that within a sphere whose radius is about 0.4 of its atom's shortest bond.", "A label such as Fe1 counts that element's sites, in the structure's order.", "The polarisation is averaged over about 0.1 eV.", "Moments that are too large can reverse the polarisation's sign, as they do in iron.", "In our tests r²SCAN made most magnetic metals' net moments too large, a few by over half. A weak moment can be several times too large, and even a large one may not be real."], "caution": "Some of these results are doubtful; see the notes after them.", "values": {"magnetic_order": "ferrimagnetic", "kind_of_order_is_decided_in_this_method": true, "net_moment_μB_per_formula_unit": 0.24, "magnetisation_T": 0.035, "site_moments_μB": {"Fe1": 0.93, "Fe2": -0.76}, "spin_polarisation_at_fermi_level_percent": 0, "list_of_orders": [{"order": "the ground state's order (spins opposed in none of the Fe1–Fe1 pairs at 2.94 Å, all of the Fe1–Fe2 pairs at 3.96 Å, all at 4.02 Å and none of the Fe1–Fe1 pairs at 4.90 Å)", "energy_meV_per_magnetic_atom": -8.9}, {"order": "spins opposed in none of the Fe1–Fe1 pairs at 2.94 Å, all of the Fe1–Fe2 pairs at 3.96 Å, half at 4.02 Å and none of the Fe1–Fe1 pairs at 4.90 Å", "energy_meV_per_magnetic_atom": -4.9}, {"order": "spins opposed in none of the Fe1–Fe1 pairs at 2.94 Å, none of the Fe1–Fe2 pairs at 3.96 Å, all at 4.02 Å and all of the Fe1–Fe1 pairs at 4.90 Å", "energy_meV_per_magnetic_atom": -3.1}, {"order": "parallel spins (0.6 μB on Fe)", "energy_meV_per_magnetic_atom": 0}, {"order": "spins opposed in all of the Fe1–Fe1 pairs at 2.94 Å, half of the Fe1–Fe2 pairs at 3.96 Å, half at 4.02 Å and none of the Fe1–Fe1 pairs at 4.90 Å", "energy_meV_per_magnetic_atom": 77}]}, "structure": {"cell": {"a": 4.899, "b": 2.954, "c": 5.69, "beta": 90.32}, "sites": [["Fe", "1a", 0, 0, 0], ["Fe", "1b", 0.4873, 0.5, 0.5105], ["P", "1a", 0.1655, 0, 0.3773], ["P", "1a", 0.8159, 0, 0.6322], ["P", "1b", 0.2984, 0.5, 0.859], ["Se", "1b", 0.6645, 0.5, 0.1313]], "relaxed_in": "r²SCAN", "starting_structure": "a calculated one from the Open Quantum Materials Database"}, "ground_state": {"method": "r²SCAN", "program": "dft", "energy_above_hull_meV_per_atom": 75}, "notes_on_the_results": {"notes": ["By their coarse meshes of k-points, the list's energies can be several meV off.", "Spins are parallel out to 2.95 Å, and opposed in all of the Fe1–Fe2 pairs at 3.96 Å and in all at 4.03 Å.", "This is the lowest state found from 18 collinear starts. The list's distances and energies, per Fe, are from rougher runs with fewer k-points, on the structure relaxed from parallel spins. With the two compared states relaxed and with the full k-points, this state lies 9.0 meV per Fe below parallel spins. The list leaves out further states, from −1.4 up."]}}